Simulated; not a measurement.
{"formula": "La2Pt3SnGe4", "space_group": "P-4m2", "property": "orbital make-up of the electronic states", "method": {"name": "r²SCAN, with Löwdin's projections of the states", "program": "our DFT code", "known_error": "In our tests on 61 crystals, our DFT code and VASP agreed within 0.05 eV on a centre and 1 point on a share nine times in ten, but another choice of orbitals often changes a share by 10 to 60% of itself, and typically moves a centre by 0.1 eV, or by 0.3 for an early metal's d and 0.7 for a metal's p."}, "notes": ["Our DFT code projects the states on free atoms' orbitals, made orthogonal by Löwdin's method, and our own script averages over energy, so counts and shares are approximate.", "A shell's centre is the mean energy of the middle 80% of its filled states, over all its element's atoms, and its marks are the means around their 10% and 90% points. Its count includes its share of the bonds, so a formally empty shell has one too.", "Energies are from the Fermi level, and states are counted down to −12 eV, or −17 for La 5d, Sn 5s, Sn 5p, Ge 4s and Ge 4p. A shell may have gaps between its marks, so its centre is a mean and needn't be a level. Weight in a distant band can pull a mark far out, and the centre too.", "Densities of states are of both spins, and are converged to about 5%, except beside narrow peaks and in dips. Those at the Fermi level are averaged over about 0.1 eV, so beside a steep edge they take in its tail.", "The rest of the states lies in shells that aren't named, such as most elements' outer s, or in no orbital, as between the atoms. Most metals' empty p shells aren't projected on, so their neighbours' counts and shares take in part of that weight.", "The d shell of La is wide enough to take in part of the neighbours' states, so its weight in the filled states and at the Fermi level can be too high.", "The f shell of La is empty in the free atom, so its count is mixed in from other states, and its weight in the filled states and at the Fermi level depends much on the projection.", "These states are calculated without spin–orbit coupling, which would split Pt 5d and Sn 5p."], "structure": {"cell": {"a": 4.431, "c": 10.414}, "sites": [["La", "2g", 0, 0.5, 0.2629], ["Pt", "1a", 0, 0, 0], ["Pt", "2g", 0, 0.5, 0.6156], ["Sn", "1b", 0.5, 0.5, 0], ["Ge", "1c", 0.5, 0.5, 0.5], ["Ge", "1d", 0, 0, 0.5], ["Ge", "2g", 0, 0.5, 0.8507]], "relaxed_in": "r²SCAN", "starting_structure": "a calculated one from the Alexandria database"}, "values": {"filled_shells": {"La 5d": {"electrons_per_atom": 2.2, "centre_eV": -2.88, "lower_mark_eV": -8.5, "upper_mark_eV": -0.5}, "La 4f": {"electrons_per_atom": 0.2, "centre_eV": -1.97, "lower_mark_eV": -5.6, "upper_mark_eV": -0.3}, "Pt 5d": {"electrons_per_atom": 8.9, "centre_eV": -3.92, "lower_mark_eV": -5.8, "upper_mark_eV": -2.0}, "Sn 5s": {"electrons_per_atom": 1.3, "centre_eV": -7.94, "lower_mark_eV": -11.3, "upper_mark_eV": -1.8}, "Sn 5p": {"electrons_per_atom": 2.4, "centre_eV": -4.46, "lower_mark_eV": -9.8, "upper_mark_eV": -1.2}, "Ge 4s": {"electrons_per_atom": 1.4, "centre_eV": -9.11, "lower_mark_eV": -11.2, "upper_mark_eV": -2.7}, "Ge 4p": {"electrons_per_atom": 2.7, "centre_eV": -3.82, "lower_mark_eV": -7.1, "upper_mark_eV": -0.9}}, "states_at_the_fermi_level_per_eV_per_atom": 0.29, "mean_states_per_eV_per_atom_in_ranges_from_the_fermi_level": {"−1.5 to 0 eV": 0.44, "−0.3 to 0 eV": 0.34, "0 to 0.3 eV": 0.33, "0 to 1.5 eV": 0.37}, "shares_at_the_fermi_level_percent": {"Ge 4p": 29, "La 5d": 22, "Pt 5d": 19, "Ge 4s": 8, "La 4f": 5, "Sn 5p": 5, "Sn 5s": 3, "the rest": 9}, "states_at_the_fermi_level_per_eV_per_atom_of_its_element": {"La 5d": 0.31, "La 4f": 0.073, "Pt 5d": 0.19, "Sn 5s": 0.089, "Sn 5p": 0.15, "Ge 4s": 0.054, "Ge 4p": 0.21}}, "ground_state": {"method": "r²SCAN", "program": "our DFT code", "energy_above_hull_meV_per_atom": 52, "magnetic_order": "none"}, "notes_on_the_results": {"notes": ["Within 1.5 eV of the Fermi level the density of states, per eV and atom and averaged over about 0.1 eV, is highest (0.81) at the upper end of that range. Within 1.5 eV of the Fermi level it is lowest (0.15) at +0.70 eV."]}, "run_times": {"this_property": ["Our DFT code, r²SCAN single point with density of states (10 atoms, 256 k-points, 1,575-point k-mesh for the density of states): 32 s on 16 vCPUs (AMD EPYC)."]}}